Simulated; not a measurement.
{"formula": "VRuRhZn", "space_group": "F-43m", "property": "orbital make-up of the electronic states", "method": {"name": "r²SCAN, with Löwdin's projections of the states", "program": "our DFT code", "known_error": "In our tests on 61 crystals, our DFT code and VASP agreed within 0.05 eV on a centre and 1 point on a share nine times in ten, but another choice of orbitals often changes a share by 10 to 60% of itself, and typically moves a centre by 0.1 eV, or by 0.3 for an early metal's d and 0.7 for a metal's p."}, "notes": ["Our DFT code projects the states on free atoms' orbitals, made orthogonal by Löwdin's method, and our own script averages over energy, so counts and shares are approximate.", "A shell's centre is the mean energy of the middle 80% of its filled states, over all its element's atoms, and its marks are the means around their 10% and 90% points. Its count includes its share of the bonds, so a formally empty shell has one too.", "In our tests against measurement (in arXiv:1505.05245 and arXiv:2007.11150), r²SCAN put the d states of Zn and Cd 1.6 to 3.2 eV too high.", "Energies are from the Fermi level, and states are counted down to −12 eV, or −17 for V 3d and Zn 3d. A shell may have gaps between its marks, so its centre is a mean and needn't be a level. Weight in a distant band can pull a mark far out, and the centre too.", "Densities of states are of both spins, and are converged to about 5%, except beside narrow peaks and in dips. Those at the Fermi level are averaged over about 0.1 eV, so beside a steep edge they take in its tail.", "The rest of the states lies in shells that aren't named, such as most elements' outer s, or in no orbital, as between the atoms. Most metals' empty p shells aren't projected on, so their neighbours' counts and shares take in part of that weight."], "values": {"filled_shells": {"V 3d": {"electrons_per_atom": 3.8, "centre_eV": -2.93, "lower_mark_eV": -5.1, "upper_mark_eV": -1.1}, "Ru 4d": {"electrons_per_atom": 7.6, "centre_eV": -2.89, "lower_mark_eV": -5.4, "upper_mark_eV": -1.2}, "Rh 4d": {"electrons_per_atom": 8.4, "centre_eV": -3.49, "lower_mark_eV": -5.6, "upper_mark_eV": -1.5}, "Zn 3d": {"electrons_per_atom": 9.9, "centre_eV": -7.47, "lower_mark_eV": -7.6, "upper_mark_eV": -6.4}}, "states_at_the_fermi_level_per_eV_per_atom": 0.12, "mean_states_per_eV_per_atom_in_ranges_from_the_fermi_level": {"−1.5 to 0 eV": 0.56, "−0.3 to 0 eV": 0.073, "0 to 0.3 eV": 0.54, "0 to 1.5 eV": 1.42}, "shares_at_the_fermi_level_percent": {"V 3d": 58, "Rh 4d": 18, "Ru 4d": 17, "Zn 3d": 1, "the rest": 6}, "states_at_the_fermi_level_per_eV_per_atom_of_its_element": {"V 3d": 0.29, "Ru 4d": 0.085, "Rh 4d": 0.09, "Zn 3d": 0.005}}, "structure": {"cell": {"a": 5.961}, "sites": [["V", "4a", 0, 0, 0], ["Ru", "4c", 0.25, 0.25, 0.25], ["Rh", "4d", 0.75, 0.75, 0.75], ["Zn", "4b", 0.5, 0.5, 0.5]], "relaxed_in": "r²SCAN", "starting_structure": "a calculated one from the Alexandria database"}, "ground_state": {"method": "r²SCAN", "program": "our DFT code", "energy_above_hull_meV_per_atom": 19, "magnetic_order": "none"}, "notes_on_the_results": {"notes": ["Within 1.5 eV of the Fermi level the density of states, per eV and atom and averaged over about 0.1 eV, is highest (2.11) at +0.60 eV. It stays above half of that from +0.23 to +1.33 eV. Within 1.5 eV of the Fermi level it is lowest (0.068) at −0.15 eV.", "The remaining notes are on the crystal's structure and ground state.", "The crystal lies 19 meV per atom above another structure of this formula, one from our own calculations in space group P4/nmm."]}, "run_times": {"this_property": ["Our DFT code, r²SCAN single point with density of states (4 atoms, 10×10×10 k-mesh, 19×19×19 k-mesh for the density of states): 18 s on 4 vCPUs (AMD EPYC)."]}}